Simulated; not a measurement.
{"formula": "FeCoAlSi", "space_group": "F-43m", "property": "magnetic ordering temperature, exchange couplings and magnons", "method": {"name": "r²SCAN linear response, with a classical Monte Carlo", "program": "The DFT code and UppASD 6.0.2"}, "notes": ["The spins are turned slightly, with all the electrons free to relax, and the energy is mapped on E = −Σ J e·e over pairs of unit vectors, so a positive J favours parallel spins.", "The Curie–Weiss temperature is much rougher than an ordering temperature, and can have the wrong sign where couplings compete.", "A coupling's neighbours are the number of such pairs that an atom of its first site has, on average.", "The remaining notes are on the crystal's structure and ground state.", "r²SCAN puts the magnetic metals Cr, Fe and Co too low in energy beside many of their compounds, so one that has been made can seem unstable, most of all where that element is among its competing phases.", "r²SCAN can give a metal moments that are too large, or that the real one lacks, and can choose the wrong order."], "caution": "Some of these results are doubtful; see the notes after them.", "values": {"neel_temperature_K": 115, "mean_field_temperature_K": 182, "curie_weiss_temperature_K": -190, "model_keeps_the_order": true, "magnon_bandwidth_meV": 291, "fastest_magnon_speed_km_per_s": 110, "slowest_magnon_speed_km_per_s": 53, "mean_spins_by_hirshfeld_partitioning_μB": {"Fe": 0.66}, "chief_couplings": [{"pair": "Fe–Fe", "distance_Å": 3.92, "neighbours": 8, "spins": "opposed", "J_meV": -7.1}, {"pair": "Fe–Fe", "distance_Å": 3.92, "neighbours": 4, "spins": "parallel", "J_meV": -3.6}, {"pair": "Fe–Fe", "distance_Å": 5.55, "neighbours": 2, "spins": "parallel", "J_meV": 8.4}, {"pair": "Fe–Fe", "distance_Å": 5.55, "neighbours": 4, "spins": "parallel", "J_meV": 2.1}, {"pair": "Fe–Fe", "distance_Å": 7.85, "neighbours": 8, "spins": "parallel", "J_meV": -0.33}, {"pair": "Fe–Fe", "distance_Å": 7.85, "neighbours": 4, "spins": "parallel", "J_meV": -0.08}]}, "structure": {"cell": {"a": 5.549}, "sites": [["Fe", "4a", 0, 0, 0], ["Co", "4b", 0.5, 0.5, 0.5], ["Al", "4c", 0.25, 0.25, 0.25], ["Si", "4d", 0.75, 0.75, 0.75]], "relaxed_in": "r²SCAN", "starting_structure": "a calculated one from the Alexandria database"}, "ground_state": {"method": "r²SCAN", "program": "dft", "energy_above_hull_meV_per_atom": 20, "magnetic_order": "antiferromagnetic"}, "notes_on_the_results": {"notes": ["The state that began with all its spins parallel has moments of quite other sizes, and lies 19 meV per spin above this order in r²SCAN, which is far less than in the model. So its spins don't follow the model, and none of these values can be relied on.", "In this calculation it is a metal. The moment on Co (0.24 μB) counts as induced, and not as a spin. Induced moments are by Hirshfeld's partitioning. The spins of Fe are given the atoms' own moments, by Hirshfeld's partitioning, since the DFT code's figure for the moment that turns with each is much smaller, or of the other sign. The magnons depend on that choice, and are rough.", "All of one atom's couplings add up to: Fe +67.2 meV. In such a sum each counts as positive where it favours this order. The model fades them out between 12 and 24 Å, and each sum is of the faded ones, though the chief couplings are given whole. Pairs that the crystal's symmetry relates have different couplings in this order, which no Heisenberg model on a rigid lattice would give. One cause may be that the order strains the cell, so that the pairs' lengths differ from those listed by up to 0.04 Å. The couplings are therefore averaged for all but the magnons, and then add up to: Fe +47.0 meV. In the model, parallel spins lie 48 meV per spin above this order, with the structure held.", "In the model this order is stable against every small turn, so no spiral, canting or other order lies lower.", "Moments this small change their size as they turn, which the model leaves out, so the temperatures may be wrong by a factor of two or more. Couplings that oppose this order cancel 38% of those that favour it. The Monte Carlo's figure is sensitive to errors in that share.", "The magnons are from linear spin-wave theory without anisotropy. The higher magnons would be broadened by the electrons' spin flips. The model holds these small moments at a fixed size, so its magnons may be far off.", "The response is on a k-mesh of 1,000 points, with a smearing of 0.1 eV.", "A metal's distant couplings converge slowly. In our test on 142 metals of up to 16 atoms, by the force theorem, a k-mesh 1.5 times as fine, with the couplings faded out by 36 Å, changed the mean-field temperature by a median 1%. It changed those stiffnesses and magnon speeds that we would give as values by a median 3%, and one in ten by over 14%, and it reversed the order's stability against small turns in 9 of the metals.", "The remaining notes are on the crystal's structure and ground state.", "In its magnetic order, a distortion strains the crystal by up to 0.7%, which is averaged out in the structure that is given."]}, "run_times": {"this_property": ["r²SCAN single point (8 atoms, 245 k-points, spin-polarised, light settings): 7 s on 4 vCPUs (Intel Xeon).", "r²SCAN single point with exchange couplings (8 atoms, 1,000 k-points, spin-polarised): 16 min on 4 vCPUs (Intel Xeon).", "UppASD, classical Heisenberg Monte Carlo temperature scan with the model's ground state and spin waves (2 spins and 1,392 couplings per cell, supercells of some thousands of spins): 3.8 min on 4 vCPUs (AMD EPYC).", "Together these used 80 vCPU-minutes."]}}